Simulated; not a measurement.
{"formula": "C16H11ClOSe", "space_group": "P-1", "property": "spin–orbit splittings at the band edges", "method": {"name": "r²SCAN with spin–orbit coupling", "program": "dft", "known_error": "In our tests on 11 semiconductors with no atom heavier than tellurium, r²SCAN's split-off energies were typically 5% under the measured ones (in Carrier and Wei, arXiv:cond-mat/0403409), while its gaps are usually too narrow, and its spin splittings have had only one test against measurement (Sakano et al., arXiv:1205.3005)."}, "notes": ["The bands, and so the gap, were made self-consistent with spin–orbit coupling, with no atom moved.", "The crystal has an inversion, which with time reversal keeps every level twofold, so no band's spins are split.", "Coordinates of k are in the reciprocal axes of the conventional cell.", "The remaining notes are on the crystal's structure and ground state.", "In a crystal of molecules, the gap in r²SCAN+rVV10 was typically 35 to 45% narrower than by G₀W₀ in our tests."], "values": {"r²SCAN_gap_without_the_coupling_eV": 3.02, "r²SCAN_gap_with_the_coupling_eV": 3.02, "valence_top_at": "zone-boundary point k = (0.5, 0, 0.5)", "conduction_bottom_at": "Γ", "valence_spin_splitting_meV": 0, "valence_spin_splitting_coefficient_α_eV_Å": 0, "conduction_spin_splitting_meV": 0, "conduction_spin_splitting_coefficient_α_eV_Å": 0}, "structure": {"cell": {"a": 7.537, "b": 9.158, "c": 9.809, "alpha": 84.48, "beta": 73.27, "gamma": 82.97}, "sites": [["C", "2i", 0.0485, 0.2839, 0.4293], ["C", "2i", 0.0742, 0.8991, 0.6704], ["C", "2i", 0.0946, 0.0135, 0.3072], ["C", "2i", 0.0949, 0.7638, 0.6115], ["C", "2i", 0.1781, 0.2931, 0.8847], ["C", "2i", 0.1903, 0.3418, 1.0094], ["C", "2i", 0.2179, 0.1973, 0.4077], ["C", "2i", 0.2183, 0.385, 0.758], ["C", "2i", 0.2386, 0.0637, 0.3462], ["C", "2i", 0.2438, 0.4836, 0.0135], ["C", "2i", 0.2618, 0.534, 0.1399], ["C", "2i", 0.2688, 0.523, 0.7606], ["C", "2i", 0.2848, 0.578, 0.8858], ["C", "2i", 0.3158, 0.6712, 0.1418], ["C", "2i", 0.3407, 0.7186, 0.8911], ["C", "2i", 0.355, 0.7647, 0.0164], ["H", "2i", 0.0301, 0.3884, 0.4773], ["H", "2i", 0.113, 0.9074, 0.2622], ["H", "2i", 0.1355, 0.1844, 0.8834], ["H", "2i", 0.1596, 0.2717, 0.1072], ["H", "2i", 0.1885, 0.9387, 0.6979], ["H", "2i", 0.2093, 0.3487, 0.6583], ["H", "2i", 0.2356, 0.462, 0.2363], ["H", "2i", 0.3314, 0.2347, 0.4377], ["H", "2i", 0.3338, 0.704, 0.2397], ["H", "2i", 0.3777, 0.79, 0.7945], ["H", "2i", 0.4013, 0.8721, 0.0178], ["O", "2i", 0.3098, 0.5241, 0.4658], ["Se", "2i", 0.3328, 0.64, 0.5786], ["Cl", "2i", 0.4498, 0.9536, 0.3199]], "relaxed_in": "r²SCAN+rVV10", "starting_structure": "a measured one from the Crystallography Open Database"}, "ground_state": {"method": "r²SCAN+rVV10", "program": "dft", "energy_above_hull_meV_per_atom": 254, "magnetic_order": "none"}, "notes_on_the_results": {"notes": ["Without the coupling, neither edge is a threefold level that lies clear of the other bands, so no split-off energy is given.", "The remaining notes are on the crystal's structure and ground state.", "Its volume ends 6% smaller than in the measured structure from which it began. The calculation leaves out thermal and zero-point expansion."]}, "run_times": {"this_property": ["r²SCAN single point, 2 runs (60 atoms): 16 s (18 k-points) and 34 s (60 k-points) on 16 vCPUs (Intel Xeon).", "r²SCAN single point with band energies, 2 runs (60 atoms, 18 k-points): 26 s (bands at 51 k-points) and 54 s (bands at 94 k-points) on 16 vCPUs (Intel Xeon).", "r²SCAN+SOC single point with band energies (60 atoms, 18 k-points, with a search for the band edges over many further k-points): 69 s on 16 vCPUs (Intel Xeon).", "Together these used 53 vCPU-minutes."]}}